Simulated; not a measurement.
{"formula": "Ca3IrN3", "space_group": "Cmcm", "property": "band gap", "method": {"name": "HSE06, without phonons or spin–orbit coupling, but for the values that name the coupling", "program": "dft", "known_error": "In our tests on nine compounds of Pd, Pt or Ir without moments, none an oxide, fluoride or chloride, HSE06 missed the measured gap by 0.3 eV on average, either way."}, "notes": ["In our tests on eight semiconductors of Ru or Ir, HSE06's gaps were 0.3 eV wider than measured on average, and r²SCAN's were the nearer in six.", "HSE06's band edges were sought on its k-mesh, at points where the ground state's bands lie at or near their edges, and where its own levels pointed to a narrower gap. So a place that symmetry doesn't fix is usually taken from those bands, and is only rough.", "The change that spin–orbit coupling makes to the gap is from HSE06 made self-consistent with it.", "Coordinates of k are in the reciprocal axes of the conventional cell."], "structure": {"cell": {"a": 8.499, "b": 10.345, "c": 4.948}, "sites": [["Ca", "4c", 0, 0.1067, 0.25], ["Ca", "8g", 0.2136, 0.3841, 0.25], ["Ir", "4c", 0, 0.6953, 0.25], ["N", "4c", 0, 0.8798, 0.25], ["N", "8g", 0.2061, 0.6213, 0.25]], "relaxed_in": "r²SCAN", "starting_structure": "a calculated one from the Open Quantum Materials Database"}, "values": {"band_gap_eV": 0.38, "gap_type": "indirect", "valence_top_at": "near k = (0.33, 0, 0)", "conduction_bottom_at": "near k = (0.5, 0, 0)", "least_direct_gap_eV": 0.42, "least_direct_gap_at": "near k = (0.5, 0, 0)", "band_gap_with_spin_orbit_eV": 0.5, "valence_top_with_spin_orbit_at": "near k = (0.17, 0, 0)", "conduction_bottom_with_spin_orbit_at": "near k = (0.5, 0.5, 0.46)", "least_direct_gap_with_spin_orbit_eV": 0.57}, "ground_state": {"method": "r²SCAN", "program": "dft", "energy_above_hull_meV_per_atom": 0, "band_gap_eV": 0.0, "band_gap_with_spin_orbit_eV": 0.0, "magnetic_order": "none"}, "notes_on_the_results": {"notes": ["At their nearest, the two edges' k-points lie 0.12 Å⁻¹ apart."]}, "run_times": {"this_property": ["HSE06 single point with band energies, 6 runs (14 atoms): from 25 s (45 k-points, bands at 7 k-points) to 33 s (45 k-points, bands at 11 k-points) on 16 vCPUs (AMD EPYC), summing to 2.9 min.", "HSE06 single point, 2 runs (14 atoms): 29 s (45 k-points) and 37 s (64 k-points) on 16 vCPUs (AMD EPYC).", "r²SCAN+SOC single point with band energies (14 atoms, 120 k-points, with a search for the band edges over many further k-points): 13 s on 16 vCPUs (AMD EPYC).", "HSE06+SOC single point with band energies, 2 runs (14 atoms, 45 k-points): 1.8 min (bands at 4 k-points) and 2.4 min (bands at 13 k-points) on 32 vCPUs (AMD EPYC).", "Together these used 3.3 vCPU-hours."]}}